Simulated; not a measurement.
{"series": "Gases through monolayer 1H-WS₂ with a vacancy of one W and three of its S neighbours (cut from the upper face)", "what_changes": "the gas", "about": "These values are gathered from the members' own records, and the series may have further members that aren't given here. A pair of members is compared in the methods that have both. The methods disagree on it if two put it in opposite orders, each by more than any stated margin, and it's otherwise too close to tell if one is within that margin. Signs are counted likewise. A percentage is null where the mean size is within the margin. Agreement between methods doesn't show that they're right.", "quantities": [{"quantity": "the highest saddle on the lowest way through that was found, over the free gas and the empty sheet (negative where it's no barrier to a molecule that comes from the gas), in eV", "methods_and_checks": ["Plane-wave PAW DFT in VASP 6.6.1, on a neutral, free-standing sheet. r²SCAN+rVV10 (in TaS₂ and NbS₂, rev-vdW-DF2) relaxed the minima and paths, which the learned potential PET-MAD-S 1.6 proposed, and the other functionals are single points at its structures. Energies are static, with no zero-point terms. This kind missed four of its five marks against measurements, in r²SCAN+rVV10, one of them only for want of two rates. The barriers out of bilayer silica's cage for Ar, Kr and Xe are 1% under, 11% over and 22% over those that we infer from release temperatures on Ru (Zhong et al., Adv. Funct. Mater. 29, 1806583), so their rise from Ar to Xe is 57% too steep. Ten wells on graphene are 19% deeper in all than values scaled from graphite's, and neon's twice as deep. Three wells' heights are within 4%. Of twelve measured limits on rates through perfect sheets, ten are met, and for two we have no rate. We found no measured barrier for a known vacancy, boundary or hole, so those are unchecked. The search can miss a lower path or minimum. Eight random cases were searched again, harder and from another seed: seven gave the same within 2 meV, and one a top 16% higher. In cells 1.8 times as large, three cases on graphene and h-BN had tops and wells within 7%. The other functionals are at the main one's lattice constant, so part of their spread is strain. In graphene and h-BN, RPBE gains about 0.8 eV for each Å by which the sheet's bonds lengthen in all, which can be most of a low barrier, and rev-vdW-DF2 a third of that. On the chalcogenides that turns the relaxations' noise into up to 0.01 eV, or all of helium's well. "], "members": [{"member": "H₂", "note": "There is no barrier to give, as the learned potential found no way on which the gas came through whole and left the sheet's atoms in their places. DFT didn't test that. The search met a minimum in which the gas has broken, 0.38 eV under the free gas in r²SCAN+rVV10, which includes any change in the sheet's own form. The barrier to that wasn't calculated."}, {"member": "He", "note": "No well is given, as the one that was found proved unreliable.", "r²SCAN+rVV10": 1.96, "HSE06+D3(BJ)": 2.05, "rev-vdW-DF2": 1.88, "RPBE+D3(0)": 1.92}, {"member": "Ne", "note": "No well is given, as the one that was found proved unreliable.", "r²SCAN+rVV10": 2.53, "HSE06+D3(BJ)": 2.74, "rev-vdW-DF2": 2.58, "RPBE+D3(0)": 2.69}, {"member": "Ar", "note": "At the path's start one of the sheet's atoms has gone over to its other face, so the well there is of another form of the opening, and isn't given. The path's images include that atom's move, which the gas needn't cause.", "r²SCAN+rVV10": 4.02, "HSE06+D3(BJ)": 4.08, "rev-vdW-DF2": 3.89, "RPBE+D3(0)": 4.17}], "agreement": {"margin": 0.05, "all methods": {"on_each_member's_sign": {"agree": 3, "disagree": 0}, "on_each_pair's_order": {"agree": 3, "disagree": 0}}, "HSE06+D3(BJ) against r²SCAN+rVV10": {"on_each_member's_sign": {"agree": 3, "disagree": 0}, "on_each_pair's_order": {"agree": 3, "disagree": 0}, "mean_difference": 0.12, "mean_absolute_difference_as_percent_of_the_mean_size": 4.2, "mean_absolute_difference_in_changes_between_members_as_percent_of_their_mean_size": 7.3}, "rev-vdW-DF2 against r²SCAN+rVV10": {"on_each_member's_sign": {"agree": 3, "disagree": 0}, "on_each_pair's_order": {"agree": 3, "disagree": 0}, "mean_difference": -0.0533, "mean_absolute_difference_as_percent_of_the_mean_size": 3.1, "mean_absolute_difference_in_changes_between_members_as_percent_of_their_mean_size": 8.7}, "RPBE+D3(0) against r²SCAN+rVV10": {"on_each_member's_sign": {"agree": 3, "disagree": 0}, "on_each_pair's_order": {"agree": 3, "disagree": 0}, "mean_difference": 0.09, "mean_absolute_difference_as_percent_of_the_mean_size": 4.1, "mean_absolute_difference_in_changes_between_members_as_percent_of_their_mean_size": 9.7}}}]}